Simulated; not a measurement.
{"formula": "MoNiPt2", "space_group": "I4/mmm", "property": "a calculation that gave no result", "of": {"calculation": "magnetocrystalline anisotropy", "settings": {"functional": "r2SCAN", "self-consistent": false}}, "method": {"name": "magnetocrystalline anisotropy, for the crystal as relaxed in r²SCAN", "program": "dft"}, "caution": "The crystal's structure or ground state is in some doubt; see the notes after the results.", "structure": {"cell": {"a": 3.798, "c": 7.789}, "sites": [["Mo", "2a", 0, 0, 0], ["Ni", "2b", 0, 0, 0.5], ["Pt", "4d", 0, 0.5, 0.25]], "relaxed_in": "r²SCAN", "starting_structure": "a calculated one from the Alexandria database"}, "ground_state": {"method": "r²SCAN", "program": "dft", "energy_above_hull_meV_per_atom": 35, "magnetic_order": "ferromagnetic"}, "notes_on_the_results": {"notes": ["The anisotropy is not settled, since the spins' response to spin–orbit coupling could not be solved.", "The remaining notes are on the crystal's structure and ground state.", "DFT often gives a metal weak moments that the real one lacks, so this one's may not be real."]}, "run_times": {"this_calculation": ["r²SCAN single point with force-theorem magnetic anisotropy, stopped by an error (4 atoms, 864 k-points, spin-polarised): 22 s on 16 vCPUs (Intel Xeon)."]}}